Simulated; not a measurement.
{"material": "amorphous SiO₂/largely crystalline HfO₂ with an oxide layer of 75% Ge and 25% Pr", "family": "dipole layers between amorphous silica and largely crystalline hafnia", "design": {"dopant": "Ge", "codopant": "Pr", "share": 25}, "added_cations_1e14_per_cm2": {"Ge": 5.44, "Pr": 1.81}, "method": "Learned potentials made this structure. NEP89 quenched the two films, and PET-MAD relaxed them, and then, with every mass set to 25 u, melted the middle of the stack at 5000 K, held it at 3200 K for 4.5 ps, cooled it to 1400 K in 9 ps and then to 100 K, and relaxed it. r²SCAN in our DFT code at 500 eV (PAW, Γ point, dipole correction) then relaxed it for up to 12 steps, towards 0.12 eV/Å. Atoms tagged 0 stayed where the potentials put them, and those tagged 2 moved as one body. The undoped stacks' and crystalline oxides' values were calculated beforehand in our DFT code, with the same PAW files. A threshold shift is the vacuum step of a blank, which is the same stack with a layer of HfO₂, less this stack's. The learned potential is poor for open 4f shells, so it melted La in place of Pr, and only the DFT relaxation tells the two apart. There Pr is trivalent, with its 4f electrons held in the core, so their levels are left out of the gap.", "check_against_measurements": "This method missed its check: for six elements, differences between mean shifts were 0.32 V off, where 0.25 was allowed and predicting no change gives 0.44. That supports a large change's direction, and not its size. The other quantities are unchecked. No measured shift was compared for Ge. No measured shift was compared for Pr.", "limits": "There is no silicon channel, gate metal or fixed charge, and the layer was put at the interface by hand. The potentials have no explicit long-range electrostatics. PET-MAD's energies favour large dipoles more than r²SCAN's do, so it probably exaggerates differences between layers. The slab's free faces can set its gap. The melt's height is fixed by an assumed volume for each oxide, which the added thickness mostly repeats.", "note": "This is one small glass. Its step scatters from glass to glass by 0.6 to 1.2 V, depending on the layer, so only the mean of many is a prediction. A state's shares are as our DFT code divides it among the atoms, and another division would give other shares.", "caution": "Some of these results are doubtful; see the notes after them.", "zero_of_the_shifts": "The blank only adds HfO₂ to HfO₂, which should shift nothing, yet its vacuum step lies 0.26 ± 0.05 V from that of the stack with no layer, for an unknown cause. So the zero of these shifts is unsure by about that much, and those from the blank were mostly more negative than the measured ones. This layer's mean shift is negative from the blank and positive from the stack with no layer, so the calculation doesn't show which way it moves a threshold.", "threshold_shift_of_all_cells_V": {"mean": -0.194, "standard_error": 0.071, "cells": 126, "mean_from_the_stack_with_no_layer": 0.079}, "r2SCAN": {"vacuum_step_hafnia_less_silica_eV": -1.434, "slab_gap_eV": 3.535, "highest_filled_state_shares": {"O": 0.95, "Si": 0.02, "Hf": 0.01, "Pr": 0.01, "Ge": 0.0}, "lowest_empty_state_shares": {"O": 0.56, "Si": 0.05, "Hf": 0.03, "Pr": 0.02, "Ge": 0.35}, "threshold_shift_V": 0.045, "largest_force_left_eV_per_angstrom": 0.119, "dopants": {"Ge": {"effective_coordination_number": 4.07, "oxygen_bond_angstrom": 1.768, "share_of_its_oxygens_on_Si": 0.38, "share_of_its_oxygens_on_Hf": 0.52}, "Pr": {"effective_coordination_number": 4.3, "oxygen_bond_angstrom": 2.376, "share_of_its_oxygens_on_Si": 0.6, "share_of_its_oxygens_on_Hf": 0.3}}, "Si_O_Si_bridges": 38, "oxygens_on_one_Si": 20, "O_O_bonds": 0}, "structure_from_the_learned_potentials": {"cell_angstrom": [10.5, 10.5, 29.0], "elements": "O O O Si O O Si Si O O O O O O Si O O Si Si O O O Si O O Si Si Si Si O O O Si Si O O O O O O O O O Si O Si O O O O O O Si Si Si O Si O Si O Si O O Si O Si Si O O O O O O O Hf O O O Hf O O O Hf O O O O Hf Hf Hf O Hf Hf Hf O Hf Hf O Hf O Hf Hf O O O Hf Hf O O O O O Hf O O O Hf O O O Hf Hf O Hf O Hf Hf O O O O O O O O O Hf O O O O O O O O Pr O O O O O O O Ge O Ge O O O O Ge Ge Ge O Ge Pr O", "tags": "00101011101100111000011000001111010101111000110011001100011111110000110021212221121112122211212111211121221221111212221222212111111222112222121211111111111111111111111", "positions_angstrom": [[1.993, 1.491, 8.725], [4.124, 2.274, 7.328], [0.144, 10.155, 14.426], [9.264, 4.665, 5.803], [8.741, 9.138, 9.962], [5.684, 2.677, 5.296], [4.672, 10.36, 9.369], [3.296, 0.012, 12.859], [8.854, 3.493, 9.551], [8.797, 4.752, 7.358], [7.122, 7.494, 8.635], [0.753, 5.842, 9.709], [2.145, 7.383, 7.788], [10.11, 0.345, 8.48], [6.659, 6.216, 9.604], [5.358, 6.671, 10.41], [3.327, 3.336, 9.757], [0.971, 0.713, 7.717], [4.201, 2.12, 5.722], [4.209, 0.537, 5.36], [8.827, 8.846, 5.813], [4.75, 9.883, 12.895], [9.638, 0.022, 10.012], [0.707, 1.694, 6.434], [6.186, 9.282, 5.792], [2.077, 8.446, 6.555], [9.853, 7.606, 6.123], [4.667, 9.713, 6.181], [3.937, 2.41, 10.97], [8.028, 8.033, 12.863], [0.04, 6.987, 12.064], [7.85, 5.996, 10.709], [0.854, 7.152, 8.752], [8.44, 5.705, 16.39], [7.365, 2.613, 7.427], [3.127, 1.356, 11.905], [4.688, 10.034, 7.769], [3.273, 9.746, 9.919], [2.536, 5.902, 11.685], [1.103, 8.3, 9.885], [0.561, 0.039, 10.794], [10.065, 7.369, 7.749], [2.804, 2.816, 5.149], [7.881, 3.848, 8.345], [4.849, 1.357, 10.025], [7.911, 1.675, 12.045], [1.689, 9.894, 7.16], [1.978, 3.761, 7.426], [0.231, 4.422, 11.898], [7.036, 2.969, 11.582], [3.549, 8.567, 5.88], [7.71, 10.076, 7.816], [1.823, 9.501, 10.672], [0.925, 5.788, 11.351], [2.926, 2.761, 8.295], [8.186, 3.61, 5.13], [1.425, 3.113, 6.041], [6.066, 9.574, 9.872], [9.235, 7.004, 13.071], [7.37, 0.593, 13.078], [7.417, 9.034, 9.022], [6.779, 1.699, 16.882], [6.612, 4.809, 8.766], [0.523, 8.621, 14.922], [9.304, 6.249, 5.387], [7.235, 2.443, 5.805], [7.643, 9.903, 6.206], [7.726, 0.898, 5.514], [8.597, 1.01, 10.723], [2.277, 9.382, 12.218], [0.268, 4.088, 5.47], [0.856, 7.983, 5.572], [8.338, 4.787, 23.817], [2.824, 5.266, 14.288], [1.794, 3.034, 23.441], [9.329, 2.633, 17.997], [8.336, 1.288, 23.813], [0.323, 10.035, 22.056], [9.709, 8.284, 22.342], [7.11, 1.117, 19.799], [4.475, 7.279, 15.57], [0.321, 3.036, 22.054], [5.282, 8.546, 17.574], [1.069, 2.621, 14.248], [9.412, 4.676, 20.172], [3.046, 10.042, 21.858], [3.931, 8.33, 20.279], [1.795, 10.035, 23.443], [1.795, 6.534, 23.437], [7.046, 6.534, 23.445], [7.516, 4.45, 17.006], [5.603, 1.567, 18.603], [4.461, 8.287, 22.34], [3.103, 10.112, 19.606], [3.089, 8.287, 23.809], [8.134, 9.84, 19.651], [9.788, 6.504, 19.466], [4.866, 6.509, 18.283], [7.042, 3.034, 23.442], [1.848, 1.521, 19.401], [8.397, 2.875, 19.837], [2.911, 3.162, 19.777], [0.646, 1.286, 23.869], [2.808, 0.419, 14.366], [3.089, 4.784, 23.808], [9.709, 1.285, 22.342], [0.194, 0.877, 18.322], [5.898, 8.289, 23.87], [5.571, 3.034, 22.052], [6.625, 3.479, 19.148], [1.07, 1.159, 16.594], [4.573, 10.428, 18.144], [8.581, 4.264, 11.327], [3.048, 6.536, 21.854], [1.987, 8.06, 14.519], [5.573, 6.537, 22.055], [4.456, 1.284, 22.342], [0.648, 4.788, 23.867], [9.382, 8.275, 20.211], [8.297, 10.035, 21.858], [7.044, 10.035, 23.442], [9.707, 4.785, 22.342], [8.339, 8.285, 23.815], [5.454, 4.641, 18.0], [0.648, 8.282, 23.868], [3.204, 6.445, 19.672], [9.989, 3.752, 14.044], [6.672, 8.776, 18.95], [8.927, 6.532, 17.704], [0.382, 8.746, 16.54], [9.027, 10.303, 17.954], [8.296, 6.535, 21.859], [0.323, 6.534, 22.048], [5.897, 4.785, 23.866], [9.635, 1.255, 20.204], [6.294, 9.208, 16.075], [4.46, 4.785, 22.338], [5.895, 1.284, 23.868], [3.042, 3.031, 21.855], [3.088, 1.287, 23.818], [4.279, 1.34, 20.229], [8.293, 3.039, 21.858], [1.915, 4.793, 19.548], [5.575, 10.036, 22.049], [9.647, 4.948, 15.672], [7.905, 10.273, 15.081], [9.852, 7.605, 14.495], [8.823, 2.376, 15.181], [9.147, 2.603, 12.666], [5.24, 5.958, 13.297], [1.241, 9.667, 18.837], [8.793, 5.419, 13.223], [1.945, 6.517, 16.806], [8.14, 2.78, 16.703], [7.27, 6.49, 15.508], [1.502, 8.142, 17.716], [1.166, 7.12, 19.149], [4.382, 4.808, 20.154], [4.2, 3.075, 18.135], [4.283, 3.598, 12.094], [2.778, 6.706, 15.308], [5.625, 6.003, 15.051], [3.702, 5.107, 12.725], [3.191, 8.486, 17.95], [1.273, 1.035, 14.89], [5.934, 8.191, 12.038], [5.137, 4.657, 16.002]]}, "structure_after_r2SCAN": {"cell_angstrom": [10.5, 10.5, 29.0], "elements": "O O O Si O O Si Si O O O O O O Si O O Si Si O O O Si O O Si Si Si Si O O O Si Si O O O O O O O O O Si O Si O O O O O O Si Si Si O Si O Si O Si O O Si O Si Si O O O O O O O Hf O O O Hf O O O Hf O O O O Hf Hf Hf O Hf Hf Hf O Hf Hf O Hf O Hf Hf O O O Hf Hf O O O O O Hf O O O Hf O O O Hf Hf O Hf O Hf Hf O O O O O O O O O Hf O O O O O O O O Pr O O O O O O O Ge O Ge O O O O Ge Ge Ge O Ge Pr O", "tags": "00101011101100111000011000001111010101111000110011001100011111110000110021212221121112122211212111211121221221111212221222212111111222112222121211111111111111111111111", "positions_angstrom": [[1.993, 1.491, 8.725], [4.124, 2.274, 7.328], [0.577, 9.868, 14.51], [9.264, 4.665, 5.803], [8.741, 9.106, 9.961], [5.684, 2.677, 5.296], [4.696, 10.282, 9.372], [3.495, -0.138, 12.742], [8.835, 3.516, 9.576], [8.797, 4.752, 7.358], [7.148, 7.444, 8.658], [0.845, 5.831, 9.71], [2.145, 7.383, 7.788], [10.11, 0.345, 8.48], [6.684, 6.167, 9.633], [5.404, 6.6, 10.487], [3.367, 3.274, 9.763], [0.971, 0.713, 7.717], [4.201, 2.12, 5.722], [4.209, 0.537, 5.36], [8.827, 8.846, 5.813], [4.916, 9.692, 12.57], [9.648, -0.004, 10.001], [0.707, 1.694, 6.434], [6.186, 9.282, 5.792], [2.077, 8.446, 6.555], [9.853, 7.606, 6.123], [4.667, 9.713, 6.181], [4.04, 2.311, 10.914], [8.388, 7.997, 13.067], [0.298, 6.879, 12.115], [7.873, 5.97, 10.758], [0.854, 7.152, 8.752], [8.885, 5.219, 16.34], [7.365, 2.613, 7.427], [3.262, 1.267, 11.887], [4.688, 10.034, 7.769], [3.254, 9.739, 9.881], [2.763, 5.786, 11.609], [1.065, 8.312, 9.87], [0.553, 0.015, 10.818], [10.065, 7.369, 7.749], [2.804, 2.816, 5.149], [7.881, 3.848, 8.345], [4.942, 1.287, 9.973], [8.058, 1.594, 12.074], [1.689, 9.894, 7.16], [1.978, 3.761, 7.426], [0.468, 4.315, 11.883], [7.186, 2.939, 11.763], [3.549, 8.567, 5.88], [7.71, 10.076, 7.816], [1.826, 9.484, 10.668], [1.143, 5.695, 11.332], [2.926, 2.761, 8.295], [8.186, 3.61, 5.13], [1.425, 3.113, 6.041], [6.075, 9.466, 9.863], [9.547, 6.878, 13.184], [7.615, 0.441, 13.074], [7.428, 9.0, 8.999], [7.404, 1.094, 16.775], [6.608, 4.788, 8.774], [1.016, 8.334, 14.946], [9.304, 6.249, 5.387], [7.235, 2.443, 5.805], [7.643, 9.903, 6.206], [7.726, 0.898, 5.514], [8.581, 0.996, 10.649], [2.32, 9.338, 12.196], [0.268, 4.088, 5.47], [0.856, 7.983, 5.572], [8.95, 4.141, 23.753], [3.216, 4.97, 14.136], [2.406, 2.388, 23.377], [9.896, 2.052, 17.938], [8.948, 0.642, 23.749], [0.935, 9.389, 21.992], [10.321, 7.638, 22.278], [7.711, 0.488, 19.711], [4.898, 6.805, 15.565], [0.933, 2.39, 21.99], [5.853, 7.964, 17.432], [1.472, 2.295, 14.155], [10.008, 4.031, 20.116], [3.658, 9.396, 21.794], [4.585, 7.69, 20.232], [2.407, 9.389, 23.379], [2.407, 5.888, 23.373], [7.658, 5.889, 23.381], [8.04, 3.87, 16.858], [6.21, 0.927, 18.494], [5.073, 7.641, 22.275], [3.727, 9.473, 19.572], [3.701, 7.641, 23.745], [8.715, 9.195, 19.572], [10.353, 5.864, 19.427], [5.455, 5.852, 18.183], [7.654, 2.388, 23.378], [2.472, 0.888, 19.387], [8.957, 2.248, 19.766], [3.541, 2.535, 19.695], [1.258, 0.64, 23.805], [3.223, 0.156, 14.326], [3.701, 4.138, 23.743], [10.321, 0.639, 22.278], [0.801, 0.275, 18.31], [6.51, 7.643, 23.806], [6.183, 2.388, 21.987], [7.221, 2.854, 18.99], [1.643, 0.865, 16.623], [5.133, 9.804, 18.05], [8.674, 4.239, 11.391], [3.659, 5.891, 21.789], [2.425, 7.723, 14.414], [6.185, 5.891, 21.991], [5.068, 0.638, 22.278], [1.26, 4.142, 23.803], [9.961, 7.641, 20.152], [8.909, 9.39, 21.794], [7.656, 9.389, 23.377], [10.319, 4.14, 22.278], [8.951, 7.639, 23.751], [6.017, 4.003, 17.813], [1.26, 7.636, 23.804], [3.833, 5.824, 19.587], [10.449, 3.452, 13.892], [7.27, 8.164, 18.805], [9.421, 5.941, 17.696], [1.072, 8.446, 16.56], [9.646, 9.697, 17.934], [8.907, 5.889, 21.795], [0.935, 5.889, 21.984], [6.509, 4.139, 23.802], [10.247, 0.657, 20.142], [6.79, 8.731, 15.948], [5.072, 4.139, 22.273], [6.507, 0.639, 23.804], [3.654, 2.385, 21.79], [3.7, 0.641, 23.753], [4.922, 0.701, 20.158], [8.905, 2.393, 21.793], [2.567, 4.163, 19.395], [6.187, 9.39, 21.985], [10.099, 4.606, 15.507], [8.408, 9.855, 14.899], [10.242, 7.39, 14.608], [9.421, 1.928, 15.082], [9.382, 2.471, 12.573], [5.626, 5.757, 13.204], [1.846, 9.062, 18.864], [9.015, 5.328, 13.221], [2.316, 6.045, 16.67], [8.739, 2.218, 16.622], [7.643, 6.042, 15.599], [2.047, 7.575, 17.718], [1.726, 6.481, 19.107], [4.987, 4.175, 20.107], [4.804, 2.42, 18.032], [4.543, 3.469, 11.971], [3.182, 6.349, 15.216], [6.038, 5.55, 14.96], [4.04, 5.012, 12.548], [3.767, 7.801, 17.969], [1.713, 0.766, 14.918], [6.3, 8.065, 12.032], [5.622, 4.121, 15.821]]}, "notes_on_the_results": {"known_limit": "Where our DFT code holds a lanthanide's 4f shell in the core, it uses pslibrary's PAW files with an added f projector. That projector was set by agreement with VASP, so a repeat in VASP isn't wholly independent. "}, "run_times": ["melt and quench of 2 cells with the learned potential PET-MAD, 64 runs (167 atoms): 2,354 to 7,652 s each on 4 vCPUs (AMD EPYC, Intel Xeon).", "r²SCAN relaxation in our DFT code, 128 runs (167 atoms): 115 to 1,089 s each on 16 vCPUs (AMD EPYC, Intel Xeon).", "HSE06 single point in our DFT code, 4 runs (167 atoms): 449 to 905 s each on 16 vCPUs (AMD EPYC, Intel Xeon)."]}